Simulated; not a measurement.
{"formula": "Bi12SiO20", "space_group": "I23", "property": "the band gap in the modified Becke–Johnson potential, a semilocal stand-in for a hybrid", "method": {"name": "the mBJ potential, starting from the crystal as relaxed in r²SCAN", "program": "VASP 6.6.1", "run_in": "mBJ", "in_general": "Tran and Blaha's potential (2009) is made for gaps. It is self-consistent on the ground state's structure and magnetic order, without spin–orbit coupling. In our tests against measured gaps, it erred by 0.2 eV without bias for 29 common s–p semiconductors, where r²SCAN was 0.55 too low. mBJ averaged 0.7 too low for wide-gap insulators, 0.4 for empty d shells and 1.3 for copper(I). Open d shells can be far off. VASP gives the potential and its levels, and our own scripts find the band edges.", "caveats": ["The authors of mBJ fitted its two parameters to the measured band gaps of 23 solids, and this crystal may have been among them."]}, "values": {"band_gap_in_mBJ_in_eV": 3.59, "excess_of_the_least_direct_gap_over_the_band_gap_in_mBJ_in_eV": 0.23}, "structure": {"cell": {"a": 10.147}, "sites": [["Bi", "24f", 0.0162, 0.1759, 0.3178], ["Si", "2a", 0, 0, 0], ["O", "8c", 0.1972, 0.1972, 0.1972], ["O", "8c", 0.4061, 0.4061, 0.4061], ["O", "24f", 0.0136, 0.3667, 0.7503]], "relaxed_in": "r²SCAN", "starting_structure": "a measured one from the Crystallography Open Database"}, "notes_on_the_results": {"notes": ["Band gap in mBJ, by VASP, on the structure that r²SCAN gave: 3.59 eV, indirect, from Γ to a point near k = (0.8, 0, 0). The least direct gap is 3.83 eV, at a point near k = (0.53, 0, 0). Here k is in the reciprocal axes of the conventional cell.", "The potential's strength c, which follows from the cell's mean of |∇ρ|/ρ, is 1.37. Becke and Johnson's own potential has c = 1.", "Band gap in r²SCAN itself, by our DFT code in the ground state: 2.91 eV, indirect, from Γ to H."]}, "run_times": {"this_calculation": ["VASP, mBJ ground state and band-edge search (33 atoms, 3×3×3 k-mesh): 24 min on 16 vCPUs (AMD EPYC)."]}}